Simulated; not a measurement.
{"formula": "C15H6BrF4N", "space_group": "P-1", "property": "spin–orbit splittings at the band edges", "method": {"name": "r²SCAN with spin–orbit coupling", "program": "dft", "known_error": "In our tests on 11 semiconductors with no atom heavier than tellurium, r²SCAN's split-off energies were typically 5% under the measured ones (in Carrier and Wei, arXiv:cond-mat/0403409), while its gaps are usually too narrow, and its spin splittings have had only one test against measurement (Sakano et al., arXiv:1205.3005)."}, "notes": ["The bands, and so the gap, were made self-consistent with spin–orbit coupling, with no atom moved.", "The crystal has an inversion, which with time reversal keeps every level twofold, so no band's spins are split.", "Coordinates of k are in the reciprocal axes of the conventional cell.", "The remaining notes are on the crystal's structure and ground state.", "In a crystal of molecules, the gap in r²SCAN+rVV10 was typically 35 to 45% narrower than by G₀W₀ in our tests."], "values": {"r²SCAN_gap_without_the_coupling_eV": 2.27, "r²SCAN_gap_with_the_coupling_eV": 2.27, "valence_top_at": "near k = (0.42, 0, 0)", "conduction_bottom_at": "near k = (0.17, −0.08, 0)", "valence_spin_splitting_meV": 0, "valence_spin_splitting_coefficient_α_eV_Å": 0, "conduction_spin_splitting_meV": 0, "conduction_spin_splitting_coefficient_α_eV_Å": 0}, "structure": {"cell": {"a": 7.783, "b": 8.098, "c": 10.064, "alpha": 89.84, "beta": 95.41, "gamma": 107.82}, "sites": [["C", "2i", -0.0013, 0.4351, 0.1871], ["C", "2i", -0.0009, 0.2248, 0.0154], ["C", "2i", 0.0377, 0.3754, 0.6306], ["C", "2i", 0.0412, 0.1875, 0.4396], ["C", "2i", 0.0934, 0.7023, 0.9033], ["C", "2i", 0.1074, 0.4966, 0.7293], ["C", "2i", 0.1248, 0.1065, 0.3569], ["C", "2i", 0.1363, 0.3009, 0.5456], ["C", "2i", 0.1888, 0.4996, 0.1919], ["C", "2i", 0.1886, 0.288, 0.0238], ["C", "2i", 0.2827, 0.4268, 0.1124], ["C", "2i", 0.2893, 0.2133, 0.9452], ["C", "2i", 0.3107, 0.1353, 0.3747], ["C", "2i", 0.3234, 0.3264, 0.5612], ["C", "2i", 0.4084, 0.2472, 0.4786], ["H", "2i", 0.0741, 0.8802, 0.0542], ["H", "2i", 0.1084, 0.6753, 0.3908], ["H", "2i", 0.2401, 0.7535, 0.9089], ["H", "2i", 0.2528, 0.5537, 0.7491], ["H", "2i", 0.2646, 0.608, 0.2579], ["H", "2i", 0.4291, 0.4769, 0.1175], ["N", "2i", 0.3766, 0.155, 0.884], ["Br", "2i", 0.4266, 0.0261, 0.2649], ["F", "2i", 0.0229, -0.0025, 0.2607], ["F", "2i", 0.1384, 0.847, 0.5833], ["F", "2i", 0.412, 0.7182, 0.5004], ["F", "2i", 0.4287, 0.4309, 0.6593]], "relaxed_in": "r²SCAN+rVV10", "starting_structure": "a measured one from the Crystallography Open Database"}, "ground_state": {"method": "r²SCAN+rVV10", "program": "dft", "energy_above_hull_meV_per_atom": 368, "magnetic_order": "none"}, "notes_on_the_results": {"notes": ["Without the coupling, neither edge is a threefold level that lies clear of the other bands, so no split-off energy is given."]}, "run_times": {"this_property": ["r²SCAN single point, 2 runs (54 atoms): 7 s (18 k-points) and 11 s (75 k-points) on 16 vCPUs (AMD EPYC).", "r²SCAN single point with band energies, 2 runs (54 atoms, 18 k-points): 15 s (bands at 88 k-points) and 25 s (bands at 31 k-points) on 16 vCPUs.", "r²SCAN+SOC single point with band energies (54 atoms, 18 k-points, with a search for the band edges over many further k-points): 16 s on 16 vCPUs (AMD EPYC).", "Together these used 20 vCPU-minutes."]}}